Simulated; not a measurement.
{"formula": "GeO2", "space_group": "P3_121", "property": "point defect", "of": {"defect": "Al on Ge's site"}, "method": {"name": "DD-RSH-CAM supercell at one k-point, with the atoms relaxed from where r²SCAN left them after a search in PBEsol, and corrected for its size, with r²SCAN's changes of energy in a larger supercell of 162 atoms", "program": "VASP 6.6.1, with our DFT code for the band gap and the permittivities, and pydefect 0.10.1 for the correction", "known_error": "Four deep acceptors' levels were 0.4 to 1.2 eV deeper than measured; those tests had no larger supercell and no relaxation in the hybrid."}, "notes": ["Charges from +3 to −1 were calculated, in a supercell of 72 atoms whose images lie 10.0 Å apart. There, at one mean-value k-point, away from Γ, VASP relaxed 25 defect structures with PBEsol, and then, with r²SCAN, the best at each charge that the defect held. A relaxation stops, often at its first step in the second functional, once it is predicted to gain under 4 meV more in the first or 8 meV in the second, and that gain is counted. One that runs out of steps may have up to 50 meV left. The size correction (after Kumagai and Oba) uses a static permittivity of 5.9 to 6.0 by axis.", "In our tests on nine oxides of Zn, Cd or main-group metals, DD-RSH-CAM's gap was always wider than the measured one, by 0.7 eV on average. So this gap may be too wide, and levels may lie nearer one edge or both than is given.", "The remaining notes are on the crystal's structure and ground state.", "A real form can lie above another if it is made at high pressure or temperature. DFT can also misrank two forms, as r²SCAN puts rutile above anatase, and hcp Co above bcc.", "The gap in r²SCAN is typically 20 to 30% too narrow, by our tests."], "caution": "Some of these results are doubtful; see the notes after them.", "values": {"host_band_gap_eV": 8.56, "stable_charges": null, "transition_levels": [{"charges": "+3/0", "above_valence_band_eV": null, "below_conduction_band_eV": null}, {"charges": "0/-1", "above_valence_band_eV": 3.52, "below_conduction_band_eV": 5.04}], "capture_of_a_carrier": {"charge_before": 0, "captures": "electron", "zero_phonon_line_eV": 5.04, "relaxation_energy_eV": 1.69, "mean_phonon_energy_meV": 70, "huang_rhys_factor": 24.1, "classical_barrier_to_nonradiative_capture_eV": 1.66, "emission_peak_if_radiative_eV": 3.35, "emission_width_at_300_K_eV": 0.87}}, "structure": {"cell": {"a": 4.988, "c": 5.676}, "sites": [["Ge", "3a", 0.4511, 0, "1/3"], ["O", "6c", 0.093, 0.6969, 0.4233]], "relaxed_in": "r²SCAN", "starting_structure": "a measured one from the Crystallography Open Database"}, "ground_state": {"method": "r²SCAN", "program": "our DFT code", "energy_above_hull_meV_per_atom": 58, "magnetic_order": "none"}, "notes_on_the_results": {"notes": ["VASP then relaxed the perfect cell and six of the defect's structures in DD-RSH-CAM, on the same lattice. The perfect cell's atoms moved by up to 0.11 Å, which gained 2.66 eV, and the defect's structures were given the same moves beforehand. The valence-band top is the perfect cell's highest level, moved by r²SCAN's step from its k-point to the true top. The gap of 8.56 eV is DD-RSH-CAM's by our DFT code on r²SCAN's structure, plus the 0.63 eV by which relaxing widened it at the cell's k-point. DD-RSH-CAM's share of exact exchange falls from 100% at short range to 34% at long range, which is the inverse of the crystal's electronic permittivity, and is half way between at 0.4 Å.", "The study in r²SCAN has these doubts. At a charge of +2, but for the move of the valence-band top to HSE06's, holes are bound hardly more deeply than in the perfect crystal, if at all, and may lie on the host. So that charge isn't counted. The closed shell at a charge of +1 came out unstable beside a stable open one, from whose structure it wasn't started. So a lower form or spin of it may have been missed, and its energy and levels aren't settled. By this method a hole also traps itself in the perfect crystal, by 0.81 eV, so no more than the rest of its depth binds it to the defect. Whether a charge more positive than +1 is stable isn't known, since that turns on an energy that this method can't give. The hybrid started only from its structures, so a level beside a charge of +2 and +1 isn't settled here either.", "With r²SCAN, VASP also relaxed the states that are stable or nearly so in a larger supercell, of 162 atoms whose images lie 14.3 Å apart, and corrected them likewise. That changed their energies by +1.13 eV at +3, +1.01 eV at +2, −0.02 eV at +1, −0.02 eV at 0 and 0.00 eV at −1. DD-RSH-CAM wasn't run in that cell, and its energies at those charges are given the same changes.", "As the Fermi level rises through the gap, the defect's charge seems to go from +3 to 0, then −1. (+3/0) isn't settled, and came out 2.61 eV above the valence-band top and 5.95 eV below the conduction-band bottom. It takes more than one electron at once (negative U), and there the charge +2 lies 0.26 eV higher and +1 lies 0.86 eV higher. (0/−1) lies 3.52 eV above the valence-band top and 5.04 eV below the conduction-band bottom.", "Counting from the valence-band top, the study from r²SCAN's energies, in HSE06's gap of 5.5 eV, has (+2/0) unsettled at 0.38 eV; (0/−1) at 2.25 eV. That puts (0/−1) 3.21 eV below HSE06's conduction-band bottom. That study's energy at a charge of 0 isn't plain r²SCAN's, whose self-interaction tends to spread a carrier. The trapped hole's energy is taken from its orbital, as calculated in the same structure without that carrier. Not all of that study's levels are settled.", "At a charge of −1, it has 4 O at 1.72 Å, where Ge had 4 O at 1.71 Å. At a charge of 0, with one unpaired electron and 90% of the atoms' spin on one O, it has 4 O at 1.69 to 1.89 Å, where Ge had 4 O at 1.71 Å. At a charge of +3, it has 4 O at 1.68 to 1.95 Å, where Ge had 4 O at 1.71 Å, and lies 2.1 Å off the site, and 2 Ge atoms have moved 1.3 to 1.4 Å away from the defect's site.", "The defect's own relaxation in DD-RSH-CAM gained 2.87 eV at +3, 0.55 eV at +2, 0.23 eV at +1, 0.77 eV at 0 and 0.05 eV at −1. With self-interaction taken out, the study in r²SCAN traps a hole 2.25 eV from the valence-band top, at a charge of 0. Methods can differ by half an eV or more on such a carrier, even on one structure.", "At a charge of 0 the defect can capture an electron from the conduction-band bottom, which frees 5.04 eV. The atoms then move, by 2.6 amu^½ Å in mass-weighted distance, and give 1.69 eV to phonons, so the emission peaks at 3.35 eV. Of that relaxation, 0.34 eV is the correction for the cell's size, mostly for the ions' polarisation beyond it. The motion and its forces are only those within the cell. By the forces that set off that motion, the phonons' mean energy is 70 meV, and so the Huang–Rhys factor is 24. That makes the band 0.81 eV wide at half its height in the cold, and 0.87 eV at 300 K. The two states' parabolas cross 1.7 eV up, which is the classical barrier to capture without light. Any error in DD-RSH-CAM's gap passes into these energies. Stiff modes rule the phonons' mean energy, so the Huang–Rhys factor is a lower bound. This hybrid's light wasn't checked against measurement.", "At a charge of +3 it has moved so far that it is really an interstitial beside a vacancy. This Al has no valence electron left to give once the defect's charge is −1, so at +3 the further holes are on the host's atoms, some of which may have formed a new bond. At a charge of +3 and +2 the larger supercell changed the energy by far more than is usual, so the two cells may have relaxed to different structures, and the energies and levels there are less sure. Only the nearest neighbours are listed, so longer bonds may be left out.", "The remaining notes are on the crystal's structure and ground state.", "The crystal lies 58 meV per atom above another structure of this formula, one from the Materials Project in space group P4_2/mnm."]}, "run_times": {"this_property": ["Our DFT code, r²SCAN DFPT permittivity and Born charges with their ground state (9 atoms, 100 k-points, 100-point k-mesh for the density and further k-points of its own for the field's response): 11 s on 4 vCPUs (AMD EPYC).", "Our DFT code, RPA@r²SCAN dielectric matrix at one q-point with its ground state (9 atoms, 9 k-points, 1,098 empty bands, 150 eV screening cutoff): 22 s on 16 vCPUs (AMD EPYC).", "Our DFT code, DD-RSH-CAM single point (9 atoms, 4×4×4 k-mesh): 15 s on 16 vCPUs (AMD EPYC).", "Our DFT code, DD-RSH-CAM's screened stand-in single point with band energies (9 atoms, 4×4×4 k-mesh, bands at 3 k-points): 26 s on 16 vCPUs (AMD EPYC).", "Our DFT code, r²SCAN single point (9 atoms, 100 k-points): 4 s on 4 vCPUs (AMD EPYC).", "Our DFT code, HSE06 single point with band energies (9 atoms, 4×4×4 k-mesh, bands at 3 k-points): 20 s on 16 vCPUs (AMD EPYC).", "Our DFT code, r²SCAN single point with band energies (9 atoms, 144 k-points, bands at 4 k-points): 5 s on 4 vCPUs (AMD EPYC).", "Our DFT code, r²SCAN DFPT Γ-point phonons, permittivity and Born charges with their ground state (9 atoms, 100 k-points, 100-point k-mesh for the density and further k-points of its own for the field's response): 9 s on 16 vCPUs (AMD EPYC).", "pydefect, finite-size charge corrections, 44 runs: 2 to 6 s each on 4 vCPUs, summing to 1.9 min.", "Its runs, timed or not, include those on the perfect crystal, and the semilocal search for the defect's structures."]}}